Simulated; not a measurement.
{"material": "amorphous Si₅₇Ca₂₇Ge₁₆ oxide", "family": "silicate glasses and oxynitrides", "design": {"base": "Si", "second": "Ca", "second_percent": 27, "third": "Ge", "third_percent": 16, "fourth": null, "fourth_percent": 0, "nitrogen": 0}, "nominal_atomic_percent": {"Ca": 9.89, "Ge": 5.86, "O": 63.37, "Si": 20.88}, "method": "One cell of this glass, which learned potentials quenched from the melt and DFT then relaxed. One cell's values scatter about the glass's. Springs kept the hot anions from pairing. So fast a quench leaves more disorder than a real glass has, and the composition may really crystallise or unmix. VASP then calculated the cells in r²SCAN+rVV10 at one k-point, without spin. A cell counts as relaxed if no force is over 0.15 eV/Å. A learned potential proposes how the ions follow a strain or a field, and directions in which it slides are pinned. That can leave one cell's modulus a fifth too high. The moduli are Voigt's averages, an upper bound. Neighbours are counted within 1.32 times the cation's usual distance to its three nearest anions, and their means are over the cations. The mean bond length averages each kind of bond's median. The formation energy is from the elements' crystals and molecules, whose runs had their own cutoff and k-meshes, with no correction. The electrons' responses are plain r²SCAN's. The spectrum is of independent electrons on a finer mesh, with the empty bands raised by HSE06's shift. Tauc's line is fitted where α is 30,000 to 200,000 per cm, and no gap is given where it ends well below the cells' lowest transitions. The index is at 633 nm, from ε∞ in a finite field, with that spectrum's dispersion.", "check_against_measurements": {"summary": "Against measurements on dense films and bulk glasses of oxides and oxynitrides, this method's mean error, and its root-mean-square error in a change, were: density 1% low and 5% (45 cases); Young's modulus 18% low and 21% (29 cases); index 1% high and 3% (34 cases); dielectric constant κ 3% low and 37% (76 cases); Tauc gap 13% low and 23% (31 cases, and 1 with no value). Over amorphous materials of all sorts, they were 1% high and 2% for 50 bond lengths, and 1% high and 13% for 53 coordination numbers. No formation energy or thermal conductivity was compared.", "properties": {"density": {"bar": "met", "least_change_taken_as_resolved": "12%"}, "Young's modulus": {"bar": "missed, with an error in a change of 21% (23% among films), against a bar of 11% and 64% for predicting no change", "least_change_taken_as_resolved": "26%"}, "refractive index": {"bar": "missed, with an error in a change of 4.1% among films, against a bar of 3.5% and 19% for predicting no change", "least_change_taken_as_resolved": "7%"}, "dielectric constant κ": {"bar": "missed, with an error in a change of 37% (45% among films), against a bar of 15% and 90% for predicting no change", "least_change_taken_as_resolved": "45%"}, "Tauc gap": {"bar": "missed, with an error in a change of 23%, against a bar of 9% and 39% for predicting no change", "least_change_taken_as_resolved": "26%"}, "mean bond length": {"bar": "missed, with an error in a change of 2.7% among films, against a bar of 2% and 22% for predicting no change", "least_change_taken_as_resolved": "4%"}, "mean coordination number": {"bar": "missed, with an error in a change of 13% (15% among films), against a bar of 10% and 69% for predicting no change", "least_change_taken_as_resolved": "17%"}}}, "atoms_in_the_cell": {"Ca": 10, "Ge": 6, "O": 64, "Si": 21}, "density_g_per_cm3": 2.846, "youngs_modulus_gpa": 62.723, "mean_coordination": 4.568, "mean_bond_length_angstrom": 1.91, "formation_energy_ev_per_atom": -2.837, "bulk_modulus_gpa": 45.953, "shear_modulus_gpa": 24.645, "failures": [], "structure_from_the_learned_potential": {"cubic_cell_side_angstrom": 11.288, "positions_angstrom": {"Ca": [[0.789, 4.369, 4.975], [9.979, 3.449, 7.96], [8.566, 2.248, 4.007], [6.741, 11.122, 2.03], [3.713, 5.0, 1.56], [3.746, 3.441, 7.846], [1.153, 0.477, 7.868], [9.414, 0.372, 10.23], [0.856, 2.336, 1.98], [2.506, 8.33, 6.239]], "Ge": [[2.809, 6.542, 9.351], [5.634, 2.608, 10.922], [8.242, 6.457, 0.195], [5.462, 7.436, 10.697], [7.547, 9.016, 7.419], [5.369, 7.124, 7.674]], "O": [[2.401, 1.842, 9.203], [5.927, 2.517, 9.103], [10.939, 9.396, 9.977], [6.13, 6.761, 9.196], [2.549, 3.918, 3.26], [1.17, 6.596, 5.574], [0.833, 0.087, 5.367], [11.039, 10.643, 2.995], [7.681, 9.575, 9.057], [5.298, 1.566, 6.767], [4.431, 0.365, 2.536], [8.928, 2.516, 9.694], [0.866, 8.918, 4.582], [7.494, 5.481, 4.979], [4.117, 6.968, 2.292], [5.423, 5.759, 6.602], [11.247, 2.175, 3.959], [4.009, 3.435, 10.583], [2.924, 4.047, 5.871], [9.228, 6.254, 1.636], [3.876, 6.69, 10.809], [9.573, 9.956, 0.867], [5.701, 11.204, 8.861], [3.674, 7.454, 8.036], [8.225, 7.432, 7.28], [3.576, 8.769, 4.309], [4.873, 2.93, 1.611], [8.998, 7.811, 10.691], [10.762, 7.666, 7.95], [9.971, 3.609, 0.526], [2.359, 10.716, 3.313], [8.432, 3.323, 6.194], [5.718, 7.238, 4.402], [1.339, 3.403, 11.198], [8.235, 5.07, 10.45], [7.737, 1.025, 7.629], [8.454, 10.106, 6.442], [10.89, 0.868, 0.785], [7.2, 3.048, 0.335], [10.182, 0.279, 8.075], [0.065, 6.71, 3.218], [5.158, 0.972, 0.15], [5.452, 9.175, 10.576], [9.632, 0.908, 5.598], [10.026, 7.664, 5.362], [0.358, 2.375, 6.605], [9.819, 4.437, 4.258], [7.354, 11.052, 11.064], [4.975, 4.709, 4.226], [8.779, 0.605, 2.437], [11.178, 7.934, 0.941], [1.372, 9.518, 7.888], [1.442, 7.548, 9.701], [2.588, 4.964, 8.865], [4.475, 11.027, 5.038], [2.723, 1.575, 0.724], [6.639, 1.138, 4.334], [5.869, 8.672, 7.018], [10.932, 4.724, 9.576], [4.207, 2.236, 4.513], [9.727, 5.468, 6.7], [0.421, 5.416, 0.953], [5.226, 9.43, 2.826], [6.583, 6.863, 0.63]], "Si": [[11.179, 1.46, 5.369], [2.6, 2.53, 10.615], [0.185, 7.439, 4.655], [4.214, 1.467, 1.419], [3.971, 10.363, 3.621], [10.087, 11.231, 1.811], [0.513, 8.557, 8.826], [10.835, 6.552, 1.714], [8.598, 3.519, 10.872], [0.951, 10.422, 4.017], [8.834, 4.68, 5.476], [11.27, 4.352, 11.043], [10.184, 8.753, 11.274], [6.212, 1.256, 8.09], [6.504, 10.292, 9.97], [4.673, 7.947, 3.375], [5.264, 1.176, 5.117], [5.922, 5.763, 5.016], [9.746, 7.086, 6.857], [9.018, 0.263, 6.972], [3.636, 3.741, 4.476]]}}, "structure_relaxed_by_dft": {"cubic_cell_side_angstrom": 11.266, "positions_angstrom": {"Ca": [[0.809, 4.374, 4.986], [9.981, 3.494, 7.971], [8.557, 2.256, 3.983], [6.747, 11.113, 2.011], [3.71, 5.009, 1.538], [3.746, 3.434, 7.832], [1.164, 0.459, 7.854], [9.408, 0.327, 10.18], [0.842, 2.354, 1.958], [2.537, 8.34, 6.245]], "Ge": [[2.757, 6.488, 9.342], [5.646, 2.604, 10.918], [8.226, 6.419, 0.204], [5.43, 7.405, 10.696], [7.467, 9.013, 7.369], [5.343, 7.083, 7.67]], "O": [[2.393, 1.84, 9.169], [5.96, 2.522, 9.099], [10.91, 9.391, 9.979], [6.102, 6.715, 9.195], [2.55, 3.921, 3.235], [1.163, 6.6, 5.62], [0.855, 0.111, 5.367], [11.003, 10.625, 3.015], [7.645, 9.543, 9.015], [5.301, 1.587, 6.756], [4.422, 0.382, 2.538], [8.989, 2.487, 9.69], [0.872, 8.919, 4.612], [7.487, 5.434, 4.948], [4.159, 6.975, 2.248], [5.412, 5.74, 6.564], [11.241, 2.187, 3.949], [4.019, 3.436, 10.525], [2.933, 4.04, 5.853], [9.218, 6.226, 1.65], [3.836, 6.647, 10.797], [9.537, 9.928, 0.894], [5.674, 11.187, 8.836], [3.633, 7.38, 8.022], [8.132, 7.418, 7.217], [3.586, 8.744, 4.284], [4.884, 2.929, 1.569], [8.968, 7.787, 10.68], [10.649, 7.695, 7.959], [9.981, 3.601, 0.557], [2.358, 10.692, 3.302], [8.455, 3.299, 6.189], [5.763, 7.245, 4.37], [1.337, 3.41, 11.156], [8.2, 5.016, 10.451], [7.739, 1.018, 7.627], [8.356, 10.1, 6.359], [10.894, 0.85, 0.776], [7.238, 2.962, 0.359], [10.166, 0.193, 8.012], [0.074, 6.721, 3.246], [5.141, 0.952, 0.128], [5.429, 9.148, 10.552], [9.617, 0.898, 5.557], [9.989, 7.671, 5.358], [0.342, 2.387, 6.609], [9.837, 4.454, 4.258], [7.354, 11.025, 11.029], [4.957, 4.733, 4.179], [8.771, 0.642, 2.419], [11.156, 7.914, 0.953], [1.357, 9.481, 7.867], [1.385, 7.5, 9.671], [2.533, 4.898, 8.874], [4.465, 11.014, 5.041], [2.716, 1.599, 0.715], [6.652, 1.13, 4.339], [5.776, 8.659, 7.01], [10.884, 4.797, 9.596], [4.228, 2.247, 4.486], [9.687, 5.474, 6.702], [0.448, 5.401, 1.0], [5.244, 9.436, 2.82], [6.559, 6.813, 0.646]], "Si": [[11.161, 1.473, 5.363], [2.603, 2.549, 10.575], [0.185, 7.443, 4.686], [4.21, 1.457, 1.4], [3.974, 10.352, 3.611], [10.071, 11.214, 1.811], [0.475, 8.541, 8.813], [10.823, 6.54, 1.745], [8.617, 3.476, 10.875], [0.954, 10.414, 4.02], [8.834, 4.667, 5.469], [11.261, 4.373, 11.043], [10.152, 8.732, 0.004], [6.212, 1.262, 8.081], [6.479, 10.268, 9.944], [4.701, 7.948, 3.348], [5.268, 1.182, 5.111], [5.924, 5.761, 4.982], [9.673, 7.093, 6.847], [8.988, 0.243, 6.922], [3.639, 3.745, 4.448]]}}, "run_times": ["melt and quench on the learned potential PET-MAD-S 1.6 (with VASP's single points, to correct its pressure), 6 runs (101 atoms): 4,548 to 9,800 s each on 4 vCPUs (AMD EPYC, Intel Xeon).", "r²SCAN+rVV10 relaxation in VASP, 6 runs (101 atoms): 623 to 1,255 s each on 16 vCPUs (AMD EPYC, Intel Xeon).", "r²SCAN response to a field in VASP, 4 runs (101 atoms): 2,033 to 2,480 s each on 16 vCPUs (AMD EPYC).", "r²SCAN response to a field in VASP (again, by damped steps, as the Born charges had missed their sum rule), 3 runs (101 atoms): 1,984 to 3,430 s each on 16 vCPUs (AMD EPYC).", "r²SCAN+rVV10 force constants in VASP, 4 runs (101 atoms): 878 to 1,350 s each on 16 vCPUs (AMD EPYC, Intel Xeon).", "r²SCAN+rVV10 elastic constants in VASP, 6 runs (101 atoms): 1,693 to 2,226 s each on 16 vCPUs (AMD EPYC, Intel Xeon).", "HSE06 levels in VASP, 4 runs (101 atoms): 174 to 277 s each on 16 vCPUs (AMD EPYC, Intel Xeon).", "r²SCAN optical spectrum in VASP, 4 runs (101 atoms): 584 to 1,038 s each on 16 vCPUs (AMD EPYC, Intel Xeon)."]}